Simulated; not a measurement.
{"formula": "C20H8S2", "space_group": "P2_1/c", "property": "Bader charges", "method": {"name": "r²SCAN+rVV10, with Bader's analysis of the density", "program": "our DFT code", "known_error": "In our tests on over 100 crystals, our DFT code's and VASP's mean charges of an element differed by 0.01 e in the median, and by about 0.3 e at most, in perchlorates, where our DFT code's match a calculation with all the electrons."}, "notes": ["Sites are numbered by element in the order of the structure's list, and are given only where an element's atoms differ by 0.05 e or more.", "A Bader charge is not an oxidation state: in a salt it's usually smaller, and in an alloy it also counts how the atoms share the space.", "Our own script averages the atoms' charges, and gives any maximum of the density on a bond between two like atoms of a non-metal or metalloid to those atoms."], "caution": "The crystal's structure or ground state is in some doubt; see the notes after the results.", "structure": {"cell": {"a": 9.59, "b": 4.321, "c": 16.836, "beta": 116.37}, "sites": [["C", "4e", 0.023, 0.2075, 0.0713], ["C", "4e", 0.0457, 0.0897, 0.641], ["C", "4e", 0.0934, 0.4942, 0.8546], ["C", "4e", 0.1248, 0.6078, 0.4884], ["C", "4e", 0.1471, 0.095, 0.0579], ["C", "4e", 0.2042, 0.0096, 0.6966], ["C", "4e", 0.2412, 0.5958, 0.9143], ["C", "4e", 0.2591, 0.6982, 0.4836], ["C", "4e", 0.3002, 0.1731, 0.1116], ["C", "4e", 0.3281, 0.1232, 0.6829], ["H", "4e", 0.0853, 0.1658, 0.303], ["H", "4e", 0.2303, 0.648, 0.2517], ["H", "4e", 0.3412, 0.511, 0.9069], ["H", "4e", 0.4453, 0.0506, 0.7272], ["S", "4e", 0.4196, 0.5168, 0.5712]], "relaxed_in": "r²SCAN+rVV10", "starting_structure": "a measured one from the Crystallography Open Database"}, "values": {"mean_charges_e": {"C": -0.04, "H": 0.06, "S": 0.17}, "charges_of_unlike_sites_e": {"C1": 0.01, "C2": 0.0, "C3": -0.04, "C4": 0.02, "C5": 0.02, "C6": -0.03, "C7": -0.01, "C8": -0.19, "C9": -0.2, "C10": -0.01}, "mean_basin_volumes_Å3": {"C": 10.2, "H": 7.0, "S": 25.6}}, "ground_state": {"method": "r²SCAN+rVV10", "program": "our DFT code", "energy_above_hull_meV_per_atom": 160, "magnetic_order": "none"}, "notes_on_the_results": {"notes": ["The remaining notes are on the crystal's structure and ground state.", "In our tests on crystals of molecules, so narrow a gap in r²SCAN+rVV10 was typically 25 to 40% narrower than HSE06's, which may itself be too narrow."]}, "run_times": {"this_property": ["Our DFT code, r²SCAN+rVV10 single point with Bader charges (60 atoms, 72 k-points): 34 s on 16 vCPUs (AMD EPYC)."]}}